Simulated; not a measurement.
{"formula": "Rb2NaFeO4", "space_group": "C2", "property": "relaxed structure and formation energy", "method": {"name": "r²SCAN+U (U = 2.5 eV on Fe)", "program": "dft", "known_error": "On oxides and halides with a U in our tests, it missed measured formation enthalpies by 0.03 eV per atom and volumes by 1% on average. Its competing phases and elements may have used any of our builds. Put on one zero, their energies agreed within 0.13 meV per atom in nine of ten, but about one magnetic run in fifty ended in another state."}, "notes": ["A learned potential took the relaxation's first steps, and DFT finished it. No distortion of lower symmetry was looked for, except any that an order of spins or orbitals brings, so the crystal may be unstable against one.", "The hull is built from a list of measured and predicted phases of these elements, in the same method. Most of those were relaxed by a learned potential and then loosely by DFT, which in a few left the potential's cell as it was.", "The energies of the metals with a U, and of O₂, F₂ and Cl₂, each have a shift that is fitted to measured formation enthalpies.", "A label such as Rb1 counts that element's sites, in the structure's order.", "The formation energy is relative to bcc Rb, bcc Na, Fe's fitted energy and O₂'s fitted energy.", "Our list of phases has no other structure of this formula, so none was compared.", "Its gap is called direct or indirect in the zone of the magnetic cell, which is twice as large as the crystal's primitive cell and folds its bands.", "In our tests on oxides, the gap in r²SCAN with a U missed measured ones by 0.5 eV on average, and was about as often too wide as too narrow.", "r²SCAN+U can choose the wrong magnetic order, or give one to a crystal that really has none.", "With a U, an order of the d orbitals can distort a crystal far more than it really does."], "caution": "Some of these results are doubtful; see the notes after them.", "values": {"formation_energy_eV_per_atom": -1.481, "energy_above_hull_meV_per_atom": 43, "band_gap_eV": 0.91, "gap_is_direct": true, "least_direct_gap_eV": 0.91, "density_g_per_cm3": 3.69, "volume_Å3_per_atom": 17.66, "magnetic_order": "antiferromagnetic", "kind_of_order_is_decided_in_this_method": true, "net_moment_μB_per_formula_unit": 0.0, "dimensions_of_bonding": 3, "is_polar": true, "nearest_neighbours_Å": {"Fe–O": 1.7, "Na–O": 2.25, "Rb–O": 2.78}, "neighbours": {"Rb1": "6 O (2 at 2.78, 2 at 2.81 and 2 at 3.09 Å) [2 more O at 3.72 Å]", "Rb2": "8 O at 2.97 to 3.44 Å", "Na": "4 O (2 at 2.25 and 2 at 2.27 Å) [NaO₄, with angles of 98, 104, 117 and 139°]", "Fe": "4 O (2 at 1.70 and 2 at 1.74 Å) [FeO₄ tetrahedron, angles 101 to 127°]", "O1": "1 Fe at 1.74 Å, 1 Na at 2.27 Å and 4 Rb at 2.78 to 3.44 Å", "O2": "1 Fe at 1.70 Å, 1 Na at 2.25 Å and 3 Rb (1 at 2.81, 1 at 2.97 and 1 at 2.98 Å)"}, "shortest_distances_of_other_pairs_Å": {"Rb–Fe": 3.48, "Rb–Rb": 3.57, "Na–Fe": 3.58, "Rb–Na": 3.6}, "lowest_mixture_of_other_formulas": [{"formula": "RbNa2FeO3", "space_group": "Pnma", "share_of_atoms": 0.438, "formation_energy_eV_per_atom": -1.676, "structure_is_by_analogy": true}, {"formula": "Rb4(O2)3", "space_group": "R3c", "share_of_atoms": 0.312, "formation_energy_eV_per_atom": -1.105, "structure_is_from": "our own calculations"}, {"formula": "RbFeO2", "space_group": "Pbca", "share_of_atoms": 0.25, "formation_energy_eV_per_atom": -1.784, "structure_is_from": "the Materials Project"}], "energy_above_that_mixture_meV_per_atom": 43}, "structure": {"cell": {"a": 8.186, "b": 7.453, "c": 6.144, "beta": 131.08}, "sites": [["Rb", "2a", 0, 0, 0], ["Rb", "2b", 0, 0.7346, 0.5], ["Na", "2a", 0, 0.483, 0], ["Fe", "2b", 0, 0.2204, 0.5], ["O", "4c", 0.1331, 0.3237, 0.8318], ["O", "4c", 0.2006, 0.0889, 0.5718]], "relaxed_in": "r²SCAN+U (U = 2.5 eV on Fe)", "before_relaxation": {"source": "a calculated one from the Alexandria database", "space_group": "I-4", "cell": {"a": 6.269, "c": 7.643}, "sites": [["Rb", "2a", 0, 0, 0], ["Rb", "2c", 0, 0.5, 0.25], ["Na", "2b", 0, 0, 0.5], ["Fe", "2d", 0, 0.5, 0.75], ["O", "8g", 0.1336, 0.2983, 0.6328]]}}, "notes_on_the_results": {"notes": ["The crystal's relaxation began in space group I-4 with 8 atoms in the primitive cell, and didn't keep that symmetry.", "Through its 4 O, Na shares corners with 4 Fe. Through its 4 O, Fe shares corners with 4 Na. That count leaves out Rb.", "The Rb₄(O₂)₃ in the mixture lies 6 meV per atom below a measured form, which is in space group I-43d (COD 1537464).", "Occupations of the d shells' natural orbitals, out of 1 for each spin, with U = 2.5 eV on Fe: Fe, majority 0.99 × 3, 0.65, 0.63 and minority 0.42, 0.40, 0.35, 0.28, 0.27.", "The electrons with a U may settle in several states, and this is the lowest that a search found in this cell. The orbitals with a U have less symmetry than the starting structure, and the atoms were free to follow."]}, "run_times": {"relaxation_and_ground_state": ["The learned potential PET-OMat, first guess at the structure, which DFT may not use (8 atoms): 7 s on 4 vCPUs (AMD EPYC).", "r²SCAN+U single point, 3 runs (8 atoms, spin-polarised): from 30 s (4×4×4 k-mesh) to 37 s (128 k-points, light settings) on 4 vCPUs (Intel Xeon), summing to 97 s.", "r²SCAN+U search for the lowest filling of the orbitals, 4 runs (spin-polarised, light settings): from 12 s to 42 s (both of those: 8 atoms, 16 k-points) on 4 vCPUs (Intel Xeon), summing to 84 s.", "r²SCAN+U single point, 23 runs: from 11 s (8 atoms, 100 k-points, light settings) to 38 s (16 atoms, 64 k-points, spin-polarised, light settings) on 4 vCPUs (Intel Xeon), summing to 9.1 min.", "r²SCAN+U single point, 11 runs (spin-polarised): from 12 s (16 atoms, 64 k-points, light settings) to 24 s (16 atoms, 147 k-points) on 16 vCPUs (Intel Xeon), summing to 3.0 min.", "r²SCAN+U relaxation, 5 runs (spin-polarised): from 16 s (16 atoms, 72 k-points, 2 steps) to 58 s (16 atoms, 75 k-points, 11 steps) on 16 vCPUs (Intel Xeon), summing to 2.4 min.", "r²SCAN+U single point with band energies, 3 runs (16 atoms, 147 k-points, spin-polarised): from 29 s (bands at 21 k-points) to 52 s (bands at 150 k-points) on 16 vCPUs (Intel Xeon), summing to 2.1 min.", "Together these used 2.8 vCPU-hours."]}}